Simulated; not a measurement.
{"material": "amorphous Mg₀.₆Zr₀.₄O₁.₄ on Ge₇Sn", "family": "amorphous insulators on silicon, germanium and other cubic channels", "design": {"channel": "Ge7Sn", "host": "Mg", "guest": "Zr", "share": 0.4, "nitrogen": 0}, "what": "one periodic stack of amorphous Mg₀.₆Zr₀.₄O₁.₄ and Ge₇Sn(001), with two interfaces", "formula": "Mg36Sn12Zr24Ge76O100", "method": "A stack is periodic, with two abrupt interfaces on Ge₇Sn(001), and has no native oxide, interlayer, hydrogen or fixed charge. The insulator has just enough extra anions to take the electrons of the faces' cut bonds. The channel is an unstrained, ordered cell of eight atoms, and not a random alloy. The insulator was melted and quenched between the faces by the learned potential PET-MAD, with every mass set to 25 u, under restraints that keep the channel whole, its back bonds free of anions, the anions apart and the film unpolarised. Then r²SCAN relaxed it for up to about eight steps at one k-point, with the channel's inner planes held, and lined up the two sides by the potentials at their atoms. The insulator's edges are medians over 6 cells of the glass alone, which PET-MAD quenched and r²SCAN relaxed. They are from PBE0 with 1/ε∞ of exact exchange, in one snapshot of PET-MAD's zero-point and 300 K vibrations. The channel's edges are HSE06's at r²SCAN's lattice, with the valence edge raised as spin–orbit coupling raises r²SCAN's. The code is our DFT code, but for the channel's lattice and spin–orbit shift and the glass's ε∞, which are VASP's.", "check_against_measurements": {"summary": "This method failed its check, against internal photoemission from one group on 12 channels and photoemission from seven groups on silicon. Between channels, a change in the insulator's conduction edge over the channel's valence edge was 0.68 eV off (root mean square), where 0.5 was allowed and predicting no change gives 0.70. A change of insulator was 0.69 eV off for electrons, against 0.64, and 0.87 for holes, against 0.92. Without silica, both were about twice as far off as predicting no change. Against internal photoemission, the conduction edges of insulators other than silica lay 0.5 eV too low on silicon, on average, and 0.5 eV too high on germanium. Barriers for holes were 0.7 eV too high on average, and Al₂O₃'s and HfO₂'s on silicon 0.9 to 2.3 eV too high. Nine of the alloy channels weren't compared, SiGe among them. The channel's gap, which the barrier for electrons subtracts, is unchecked, as are the density, the permittivity and the bonds.", "properties": {}}, "caveats": ["The potential feels no long-range field, and it sets where the ions near the interface end up, and so the interface's dipole. Melting eight pairs again in r²SCAN moved their mean barriers by up to 0.7 eV, and the standard errors leave that out.", "A stack has a gap if r²SCAN gives it over 0.3 eV at its one k-point. The others are averaged in, and the mean is unsound if they are the majority.", "By our own rule, a cell is partly crystallised if its cations' strongest Bragg peak is over half a perfect crystal's. Glassy ones have 0.15 to 0.4 of it, and some lie between.", "The hybrid's gaps of these glasses can miss those of real films by about 2 eV either way. Silica's is 9.9 eV against a measured 8.9 (Afanas'ev and Stesmans, 2000)."], "caution": "Some of these results are doubtful; see the notes after them.", "this_stack": {"electron_barrier_ev": 2.862, "hole_barrier_ev": 3.137, "r2scan_gap_at_one_k_point_ev": 0.49}, "mean_of_all_stacks": {"electron_barrier_ev": 2.922, "hole_barrier_ev": 3.078, "percent_with_a_gap": 100.0}, "partly_crystallised": false, "strongest_bragg_peak_of_the_cations": 0.241, "mean_atom_of_the_channel_faces": {"bonds_to_insulator_anions": 2.062, "bonds_to_insulator_cations": 0.062, "bonds_along_the_face": 0.0, "share_with_under_four_bonds": 0.0}, "largest_force_left_ev_angstrom": 0.083, "quench_ps": 14.1, "structure_from_learned_potential": {"lattice_angstrom": [[11.592, 0.0, 0.0], [0.0, 11.592, 0.0], [0.0, 0.0, 31.974]], "sites_fractional": [["Ge", 0.0316, 0.0078, 0.4534], ["Ge", 0.229, 0.23, 0.454], ["Ge", 0.9765, 0.4747, 0.4564], ["Ge", 0.3155, 0.7752, 0.48], ["Ge", 0.4875, 0.0004, 0.4592], ["Ge", 0.7453, 0.2945, 0.4621], ["Ge", 0.5163, 0.5124, 0.4535], ["Ge", 0.7333, 0.7072, 0.4679], ["Ge", 0.1164, 0.3704, 0.4115], ["Sn", 0.3714, 0.1213, 0.4041], ["Ge", 0.1483, 0.8613, 0.4107], ["Sn", 0.3617, 0.6406, 0.4139], ["Ge", 0.6261, 0.383, 0.4059], ["Sn", 0.8603, 0.1261, 0.4179], ["Ge", 0.6268, 0.8654, 0.42], ["Sn", 0.8746, 0.6283, 0.4087], ["Ge", 0.9954, 0.2472, 0.3652], ["Ge", 0.2406, 0.9908, 0.36], ["Ge", 0.0078, 0.7608, 0.3637], ["Ge", 0.2405, 0.4956, 0.366], ["Ge", 0.5056, 0.2565, 0.3623], ["Ge", 0.7415, 0.9912, 0.3677], ["Ge", 0.5041, 0.7581, 0.3662], ["Ge", 0.7485, 0.5005, 0.3609], ["Ge", 0.125, 0.125, 0.3187], ["Ge", 0.375, 0.375, 0.3187], ["Ge", 0.125, 0.625, 0.3187], ["Ge", 0.375, 0.875, 0.3187], ["Ge", 0.625, 0.125, 0.3187], ["Ge", 0.875, 0.375, 0.3187], ["Ge", 0.625, 0.625, 0.3187], ["Ge", 0.875, 0.875, 0.3187], ["Ge", 0.0041, 0.9959, 0.2749], ["Ge", 0.2459, 0.2541, 0.2749], ["Ge", 0.0041, 0.4959, 0.2749], ["Ge", 0.2459, 0.7541, 0.2749], ["Ge", 0.5041, 0.9959, 0.2749], ["Ge", 0.7459, 0.2541, 0.2749], ["Ge", 0.5041, 0.4959, 0.2749], ["Ge", 0.7459, 0.7541, 0.2749], ["Ge", 0.125, 0.375, 0.2281], ["Sn", 0.375, 0.125, 0.2281], ["Ge", 0.125, 0.875, 0.2281], ["Sn", 0.375, 0.625, 0.2281], ["Ge", 0.625, 0.375, 0.2281], ["Sn", 0.875, 0.125, 0.2281], ["Ge", 0.625, 0.875, 0.2281], ["Sn", 0.875, 0.625, 0.2281], ["Ge", 0.0041, 0.2541, 0.1813], ["Ge", 0.2459, 0.9959, 0.1813], ["Ge", 0.0041, 0.7541, 0.1813], ["Ge", 0.2459, 0.4959, 0.1813], ["Ge", 0.5041, 0.2541, 0.1813], ["Ge", 0.7459, 0.9959, 0.1813], ["Ge", 0.5041, 0.7541, 0.1813], ["Ge", 0.7459, 0.4959, 0.1813], ["Ge", 0.125, 0.125, 0.1375], ["Ge", 0.375, 0.375, 0.1375], ["Ge", 0.125, 0.625, 0.1375], ["Ge", 0.375, 0.875, 0.1375], ["Ge", 0.625, 0.125, 0.1375], ["Ge", 0.875, 0.375, 0.1375], ["Ge", 0.625, 0.625, 0.1375], ["Ge", 0.875, 0.875, 0.1375], ["Ge", 0.0061, 0.9997, 0.0916], ["Ge", 0.248, 0.2529, 0.0926], ["Ge", 0.0024, 0.503, 0.0925], ["Ge", 0.2471, 0.7519, 0.0896], ["Ge", 0.5076, 0.9974, 0.0959], ["Ge", 0.7447, 0.2536, 0.0921], ["Ge", 0.5034, 0.5017, 0.0932], ["Ge", 0.7519, 0.7467, 0.0929], ["Ge", 0.132, 0.3859, 0.0488], ["Sn", 0.3947, 0.1329, 0.0471], ["Ge", 0.132, 0.8854, 0.0433], ["Sn", 0.3848, 0.6268, 0.0407], ["Ge", 0.6241, 0.3824, 0.0473], ["Sn", 0.8818, 0.1337, 0.0435], ["Ge", 0.6296, 0.8763, 0.0524], ["Sn", 0.8834, 0.632, 0.0401], ["Ge", 0.9911, 0.2964, 0.0004], ["Ge", 0.2792, 0.995, 0.0003], ["Ge", 0.9925, 0.7914, 0.9936], ["Ge", 0.275, 0.468, 0.9974], ["Ge", 0.4972, 0.2804, 0.9957], ["Ge", 0.7645, 0.9736, 0.0049], ["Ge", 0.4925, 0.7961, 0.0011], ["Ge", 0.7588, 0.4805, 0.9985], ["Mg", 0.9447, 0.3835, 0.9146], ["Mg", 0.6745, 0.4532, 0.7048], ["Zr", 0.6017, 0.9261, 0.9112], ["O", 0.1125, 0.1378, 0.4744], ["Mg", 0.0137, 0.4306, 0.8138], ["O", 0.8609, 0.3863, 0.4787], ["O", 0.0253, 0.2523, 0.7333], ["O", 0.965, 0.3652, 0.6511], ["O", 0.7613, 0.3055, 0.7103], ["Mg", 0.2206, 0.5421, 0.7756], ["O", 0.9875, 0.7498, 0.5647], ["O", 0.3342, 0.6018, 0.7338], ["Zr", 0.505, 0.7859, 0.5652], ["O", 0.5222, 0.3603, 0.5747], ["Mg", 0.7108, 0.1682, 0.9302], ["O", 0.6968, 0.0609, 0.8814], ["O", 0.5385, 0.7832, 0.8701], ["O", 0.7925, 0.065, 0.7384], ["Mg", 0.3153, 0.7764, 0.7535], ["Mg", 0.3034, 0.0422, 0.8983], ["O", 0.7591, 0.8413, 0.8946], ["Zr", 0.6939, 0.1555, 0.6969], ["Mg", 0.9471, 0.1194, 0.7613], ["O", 0.1767, 0.8207, 0.606], ["O", 0.3874, 0.4913, 0.825], ["Mg", 0.9181, 0.6002, 0.5378], ["O", 0.8312, 0.5242, 0.6954], ["O", 0.2673, 0.4525, 0.5745], ["Zr", 0.5373, 0.5724, 0.6329], ["Mg", 0.6334, 0.2747, 0.6095], ["O", 0.3125, 0.248, 0.4996], ["O", 0.9906, 0.8217, 0.6618], ["Mg", 0.3011, 0.5884, 0.6732], ["O", 0.629, 0.1111, 0.5821], ["O", 0.8586, 0.6649, 0.6322], ["O", 0.2402, 0.0759, 0.9558], ["Zr", 0.1883, 0.1419, 0.6126], ["O", 0.0569, 0.2838, 0.9511], ["Zr", 0.7423, 0.0115, 0.5573], ["Zr", 0.616, 0.4107, 0.8994], ["O", 0.6496, 0.3056, 0.5057], ["Zr", 0.1834, 0.0142, 0.7541], ["Mg", 0.8392, 0.6999, 0.6919], ["O", 0.1771, 0.0381, 0.5573], ["O", 0.5316, 0.9925, 0.813], ["Zr", 0.5746, 0.8237, 0.8076], ["O", 0.3983, 0.7241, 0.6512], ["Mg", 0.4225, 0.0736, 0.7766], ["O", 0.1206, 0.1256, 0.7963], ["O", 0.5093, 0.553, 0.9019], ["Zr", 0.8968, 0.6761, 0.8805], ["O", 0.6291, 0.8717, 0.5395], ["O", 0.1804, 0.798, 0.5038], ["Zr", 0.8332, 0.4847, 0.6245], ["Mg", 0.376, 0.3458, 0.61], ["O", 0.2504, 0.6786, 0.8763], ["Zr", 0.5778, 0.8124, 0.6825], ["O", 0.215, 0.5087, 0.9509], ["Mg", 0.1767, 0.2592, 0.761], ["O", 0.3525, 0.3365, 0.9781], ["Zr", 0.1279, 0.4224, 0.6074], ["Mg", 0.1403, 0.6279, 0.9206], ["O", 0.5539, 0.1035, 0.7352], ["O", 0.6407, 0.6585, 0.792], ["O", 0.3008, 0.0539, 0.6486], ["O", 0.2949, 0.9275, 0.7866], ["Mg", 0.2177, 0.8136, 0.8332], ["O", 0.3851, 0.7066, 0.5234], ["O", 0.6794, 0.0243, 0.9627], ["O", 0.4111, 0.2251, 0.806], ["O", 0.8093, 0.9078, 0.5973], ["O", 0.7441, 0.6028, 0.8787], ["O", 0.2954, 0.1364, 0.7346], ["O", 0.4158, 0.7177, 0.8043], ["Zr", 0.3086, 0.875, 0.6455], ["Mg", 0.6328, 0.6656, 0.9173], ["O", 0.6291, 0.5905, 0.4832], ["Zr", 0.4752, 0.2622, 0.5245], ["Zr", 0.5065, 0.604, 0.7542], ["O", 0.0509, 0.7715, 0.9422], ["O", 0.6811, 0.5187, 0.9537], ["Mg", 0.5574, 0.3376, 0.799], ["O", 0.0372, 0.0801, 0.6327], ["Mg", 0.6724, 0.0597, 0.7827], ["O", 0.9951, 0.9689, 0.5066], ["O", 0.773, 0.3051, 0.8995], ["O", 0.3752, 0.9201, 0.4885], ["O", 0.809, 0.1113, 0.6505], ["O", 0.9892, 0.5544, 0.9087], ["O", 0.0688, 0.2603, 0.5786], ["Mg", 0.7517, 0.5525, 0.8182], ["O", 0.6568, 0.4519, 0.643], ["Zr", 0.9313, 0.3934, 0.7236], ["O", 0.4879, 0.3088, 0.8759], ["O", 0.8731, 0.8842, 0.9815], ["O", 0.5646, 0.4438, 0.7518], ["O", 0.8754, 0.1185, 0.8187], ["O", 0.237, 0.2147, 0.8823], ["Mg", 0.374, 0.5413, 0.541], ["O", 0.7909, 0.3244, 0.5979], ["O", 0.5058, 0.802, 0.7417], ["O", 0.4716, 0.0326, 0.8984], ["O", 0.5895, 0.2758, 0.9518], ["Mg", 0.8367, 0.895, 0.747], ["O", 0.5467, 0.1914, 0.6557], ["O", 0.739, 0.8438, 0.6967], ["O", 0.6094, 0.7502, 0.6184], ["O", 0.3837, 0.8921, 0.9812], ["O", 0.2288, 0.8611, 0.705], ["Zr", 0.805, 0.2773, 0.8341], ["O", 0.5871, 0.6254, 0.6959], ["Zr", 0.9143, 0.2145, 0.614], ["O", 0.5144, 0.5977, 0.5706], ["O", 0.5046, 0.0924, 0.5041], ["O", 0.0159, 0.969, 0.7421], ["Mg", 0.6319, 0.4839, 0.5396], ["O", 0.8068, 0.7272, 0.5145], ["O", 0.9249, 0.7492, 0.7409], ["Mg", 0.4261, 0.1125, 0.6915], ["Mg", 0.771, 0.7413, 0.5831], ["Mg", 0.9037, 0.9625, 0.6452], ["Mg", 0.3459, 0.0365, 0.5385], ["Zr", 0.0367, 0.6953, 0.6222], ["Mg", 0.0637, 0.9071, 0.9014], ["Mg", 0.0603, 0.8228, 0.7156], ["O", 0.2048, 0.9326, 0.8741], ["Zr", 0.4072, 0.6355, 0.8604], ["Zr", 0.0981, 0.873, 0.5476], ["O", 0.1486, 0.5749, 0.6477], ["O", 0.1924, 0.3822, 0.8037], ["Mg", 0.0588, 0.1591, 0.855], ["O", 0.8741, 0.3859, 0.9788], ["O", 0.9688, 0.0436, 0.8904], ["O", 0.9662, 0.8263, 0.8568], ["O", 0.4593, 0.443, 0.4996], ["O", 0.4055, 0.9198, 0.5843], ["O", 0.0476, 0.5019, 0.7546], ["Mg", 0.006, 0.66, 0.7797], ["O", 0.7428, 0.9016, 0.8014], ["O", 0.8808, 0.1231, 0.5578], ["O", 0.2278, 0.2967, 0.6381], ["O", 0.4063, 0.4779, 0.6487], ["O", 0.1673, 0.7122, 0.7845], ["Zr", 0.844, 0.9645, 0.8579], ["O", 0.5792, 0.7874, 0.9555], ["O", 0.9782, 0.3159, 0.8578], ["O", 0.0318, 0.5406, 0.4997], ["O", 0.9923, 0.5266, 0.5904], ["Zr", 0.3276, 0.3249, 0.8439], ["Mg", 0.5426, 0.134, 0.8545], ["Mg", 0.2189, 0.2435, 0.9428], ["O", 0.6538, 0.2042, 0.8128], ["Mg", 0.4865, 0.0664, 0.6125], ["O", 0.484, 0.9496, 0.6645], ["O", 0.765, 0.5559, 0.5695], ["O", 0.9228, 0.5901, 0.8254], ["Mg", 0.0385, 0.1351, 0.5322], ["O", 0.8608, 0.3821, 0.7857], ["O", 0.381, 0.1754, 0.5767], ["O", 0.67, 0.4156, 0.838]]}, "structure_after_r2scan": {"lattice_angstrom": [[11.592, 0.0, 0.0], [0.0, 11.592, 0.0], [0.0, 0.0, 31.974]], "sites_fractional": [["Ge", 0.0427, 0.9952, 0.4514], ["Ge", 0.2356, 0.2196, 0.4515], ["Ge", 0.9815, 0.4625, 0.4542], ["Ge", 0.3221, 0.7556, 0.4796], ["Ge", 0.4873, 0.9838, 0.457], ["Ge", 0.7513, 0.28, 0.4584], ["Ge", 0.5261, 0.5003, 0.4525], ["Ge", 0.7415, 0.6953, 0.4667], ["Ge", 0.1216, 0.3611, 0.4106], ["Sn", 0.3768, 0.1101, 0.4031], ["Ge", 0.1539, 0.8511, 0.408], ["Sn", 0.3722, 0.6287, 0.4132], ["Ge", 0.6316, 0.3729, 0.4041], ["Sn", 0.8696, 0.1139, 0.4169], ["Ge", 0.6325, 0.8558, 0.4203], ["Sn", 0.8818, 0.6187, 0.4082], ["Ge", 0.9962, 0.2446, 0.3642], ["Ge", 0.2389, 0.9884, 0.3588], ["Ge", 0.006, 0.7592, 0.3625], ["Ge", 0.2402, 0.4932, 0.3655], ["Ge", 0.5037, 0.2532, 0.3612], ["Ge", 0.7413, 0.9887, 0.3667], ["Ge", 0.5056, 0.7562, 0.3655], ["Ge", 0.7481, 0.4993, 0.3602], ["Ge", 0.125, 0.125, 0.3187], ["Ge", 0.375, 0.375, 0.3187], ["Ge", 0.125, 0.625, 0.3187], ["Ge", 0.375, 0.875, 0.3187], ["Ge", 0.625, 0.125, 0.3187], ["Ge", 0.875, 0.375, 0.3187], ["Ge", 0.625, 0.625, 0.3187], ["Ge", 0.875, 0.875, 0.3187], ["Ge", 0.0041, 0.9959, 0.2749], ["Ge", 0.2459, 0.2541, 0.2749], ["Ge", 0.0041, 0.4959, 0.2749], ["Ge", 0.2459, 0.7541, 0.2749], ["Ge", 0.5041, 0.9959, 0.2749], ["Ge", 0.7459, 0.2541, 0.2749], ["Ge", 0.5041, 0.4959, 0.2749], ["Ge", 0.7459, 0.7541, 0.2749], ["Ge", 0.125, 0.375, 0.2281], ["Sn", 0.375, 0.125, 0.2281], ["Ge", 0.125, 0.875, 0.2281], ["Sn", 0.375, 0.625, 0.2281], ["Ge", 0.625, 0.375, 0.2281], ["Sn", 0.875, 0.125, 0.2281], ["Ge", 0.625, 0.875, 0.2281], ["Sn", 0.875, 0.625, 0.2281], ["Ge", 0.0041, 0.2541, 0.1813], ["Ge", 0.2459, 0.9959, 0.1813], ["Ge", 0.0041, 0.7541, 0.1813], ["Ge", 0.2459, 0.4959, 0.1813], ["Ge", 0.5041, 0.2541, 0.1813], ["Ge", 0.7459, 0.9959, 0.1813], ["Ge", 0.5041, 0.7541, 0.1813], ["Ge", 0.7459, 0.4959, 0.1813], ["Ge", 0.125, 0.125, 0.1375], ["Ge", 0.375, 0.375, 0.1375], ["Ge", 0.125, 0.625, 0.1375], ["Ge", 0.375, 0.875, 0.1375], ["Ge", 0.625, 0.125, 0.1375], ["Ge", 0.875, 0.375, 0.1375], ["Ge", 0.625, 0.625, 0.1375], ["Ge", 0.875, 0.875, 0.1375], ["Ge", 0.006, 0.9992, 0.0924], ["Ge", 0.2509, 0.2495, 0.0928], ["Ge", 0.0049, 0.4999, 0.0928], ["Ge", 0.2475, 0.749, 0.0908], ["Ge", 0.5082, 0.9962, 0.0956], ["Ge", 0.7453, 0.2509, 0.0924], ["Ge", 0.5061, 0.4986, 0.0934], ["Ge", 0.7525, 0.744, 0.0936], ["Ge", 0.132, 0.3792, 0.049], ["Sn", 0.393, 0.1269, 0.0455], ["Ge", 0.1307, 0.8809, 0.0459], ["Sn", 0.3816, 0.6193, 0.0413], ["Ge", 0.6249, 0.3771, 0.0471], ["Sn", 0.8775, 0.1273, 0.0428], ["Ge", 0.6277, 0.87, 0.0528], ["Sn", 0.8801, 0.6235, 0.0405], ["Ge", 0.9918, 0.288, 0.0014], ["Ge", 0.278, 0.9824, 0.0013], ["Ge", 0.9913, 0.7853, 0.9986], ["Ge", 0.2733, 0.4602, 0.9972], ["Ge", 0.4994, 0.2743, 0.9952], ["Ge", 0.7618, 0.9644, 0.0049], ["Ge", 0.4913, 0.7855, 0.0021], ["Ge", 0.7609, 0.4707, 0.9978], ["Mg", 0.9509, 0.3603, 0.914], ["Mg", 0.6781, 0.424, 0.7042], ["Zr", 0.5936, 0.908, 0.9115], ["O", 0.1189, 0.1278, 0.4723], ["Mg", 0.0271, 0.3821, 0.8103], ["O", 0.8594, 0.3796, 0.4749], ["O", 0.0388, 0.2175, 0.7261], ["O", 0.9722, 0.3424, 0.649], ["O", 0.7647, 0.2777, 0.708], ["Mg", 0.2345, 0.514, 0.7823], ["O", 0.9929, 0.7311, 0.5645], ["O", 0.339, 0.5752, 0.7358], ["Zr", 0.5145, 0.7671, 0.5651], ["O", 0.5284, 0.3389, 0.5732], ["Mg", 0.7076, 0.1514, 0.9298], ["O", 0.6922, 0.0367, 0.8814], ["O", 0.5303, 0.7708, 0.8696], ["O", 0.8003, 0.0395, 0.7374], ["Mg", 0.3084, 0.7436, 0.7587], ["Mg", 0.2965, 0.0301, 0.8974], ["O", 0.749, 0.8097, 0.8943], ["Zr", 0.7023, 0.1269, 0.6949], ["Mg", 0.9544, 0.0962, 0.7612], ["O", 0.1875, 0.7965, 0.6041], ["O", 0.3468, 0.4833, 0.8346], ["Mg", 0.9228, 0.5821, 0.5369], ["O", 0.8355, 0.4931, 0.6948], ["O", 0.2741, 0.4347, 0.5734], ["Zr", 0.5433, 0.5525, 0.6328], ["Mg", 0.6405, 0.2545, 0.6083], ["O", 0.3202, 0.25, 0.4958], ["O", 0.0035, 0.8053, 0.6593], ["Mg", 0.3062, 0.5664, 0.6748], ["O", 0.6346, 0.0908, 0.5799], ["O", 0.8666, 0.6424, 0.634], ["O", 0.2344, 0.0571, 0.956], ["Zr", 0.1988, 0.1225, 0.6104], ["O", 0.0617, 0.2719, 0.953], ["Zr", 0.7501, 0.9902, 0.5572], ["Zr", 0.6295, 0.4027, 0.8964], ["O", 0.6518, 0.2798, 0.5007], ["Zr", 0.1874, 0.9831, 0.7539], ["Mg", 0.832, 0.6675, 0.6935], ["O", 0.1858, 0.0162, 0.5553], ["O", 0.531, 0.9708, 0.8103], ["Zr", 0.5733, 0.8019, 0.807], ["O", 0.4051, 0.7025, 0.6523], ["Mg", 0.4345, 0.0646, 0.7743], ["O", 0.1221, 0.1011, 0.7934], ["O", 0.5124, 0.5408, 0.8985], ["Zr", 0.8953, 0.6463, 0.8768], ["O", 0.6351, 0.855, 0.5383], ["O", 0.1858, 0.7718, 0.5029], ["Zr", 0.8403, 0.462, 0.6242], ["Mg", 0.3829, 0.3282, 0.6091], ["O", 0.2444, 0.6935, 0.8811], ["Zr", 0.58, 0.7919, 0.683], ["O", 0.2202, 0.5047, 0.9501], ["Mg", 0.1866, 0.2277, 0.7569], ["O", 0.3528, 0.3286, 0.9787], ["Zr", 0.1348, 0.403, 0.6063], ["Mg", 0.1373, 0.6245, 0.9236], ["O", 0.5626, 0.0791, 0.7332], ["O", 0.6486, 0.642, 0.7895], ["O", 0.3042, 0.0303, 0.6477], ["O", 0.2759, 0.8884, 0.7913], ["Mg", 0.178, 0.8046, 0.8368], ["O", 0.3964, 0.6907, 0.5224], ["O", 0.6744, 0.008, 0.9621], ["O", 0.4211, 0.2069, 0.8056], ["O", 0.816, 0.8864, 0.5974], ["O", 0.7402, 0.5713, 0.8776], ["O", 0.3064, 0.1025, 0.7344], ["O", 0.4264, 0.6826, 0.8042], ["Zr", 0.3121, 0.8515, 0.6459], ["Mg", 0.6362, 0.6553, 0.9153], ["O", 0.6377, 0.5798, 0.4812], ["Zr", 0.4804, 0.2462, 0.5222], ["Zr", 0.5138, 0.585, 0.7528], ["O", 0.0589, 0.7638, 0.9493], ["O", 0.6849, 0.5082, 0.9528], ["Mg", 0.5715, 0.3093, 0.7999], ["O", 0.046, 0.0591, 0.6292], ["Mg", 0.6781, 0.0327, 0.7809], ["O", 0.0091, 0.9509, 0.5039], ["O", 0.7782, 0.2845, 0.9], ["O", 0.3728, 0.9034, 0.4848], ["O", 0.8178, 0.0889, 0.6477], ["O", 0.9913, 0.5394, 0.9083], ["O", 0.0774, 0.2404, 0.5766], ["Mg", 0.7491, 0.5328, 0.8159], ["O", 0.6617, 0.4301, 0.6419], ["Zr", 0.9399, 0.3571, 0.7205], ["O", 0.5037, 0.3034, 0.87], ["O", 0.8734, 0.8764, 0.9826], ["O", 0.5711, 0.4233, 0.7537], ["O", 0.8868, 0.0808, 0.8203], ["O", 0.2563, 0.203, 0.8858], ["Mg", 0.38, 0.5251, 0.5401], ["O", 0.7985, 0.3038, 0.5961], ["O", 0.507, 0.7814, 0.742], ["O", 0.4648, 0.0136, 0.8966], ["O", 0.5882, 0.2655, 0.9505], ["Mg", 0.8427, 0.8684, 0.7474], ["O", 0.5544, 0.1671, 0.654], ["O", 0.7408, 0.8188, 0.6977], ["O", 0.6161, 0.7306, 0.6186], ["O", 0.3817, 0.8796, 0.9816], ["O", 0.2328, 0.8331, 0.7057], ["Zr", 0.8165, 0.2446, 0.835], ["O", 0.5967, 0.6046, 0.6954], ["Zr", 0.923, 0.1931, 0.6115], ["O", 0.5199, 0.5782, 0.5707], ["O", 0.4998, 0.0746, 0.5021], ["O", 0.0199, 0.9394, 0.7425], ["Mg", 0.6358, 0.4712, 0.5389], ["O", 0.8144, 0.7114, 0.5134], ["O", 0.929, 0.719, 0.7391], ["Mg", 0.4337, 0.085, 0.6899], ["Mg", 0.7792, 0.72, 0.5855], ["Mg", 0.9163, 0.9436, 0.6434], ["Mg", 0.355, 0.012, 0.5377], ["Zr", 0.0435, 0.6748, 0.6217], ["Mg", 0.0537, 0.8959, 0.9092], ["Mg", 0.0618, 0.7961, 0.7143], ["O", 0.168, 0.9537, 0.8709], ["Zr", 0.3964, 0.6295, 0.864], ["Zr", 0.1057, 0.8518, 0.5462], ["O", 0.1559, 0.554, 0.6469], ["O", 0.2008, 0.3459, 0.8003], ["Mg", 0.0586, 0.1034, 0.8537], ["O", 0.8772, 0.3771, 0.9786], ["O", 0.946, 0.0191, 0.8969], ["O", 0.9723, 0.8013, 0.8608], ["O", 0.4745, 0.432, 0.4995], ["O", 0.4131, 0.8989, 0.5833], ["O", 0.0484, 0.465, 0.753], ["Mg", 0.0079, 0.6194, 0.776], ["O", 0.744, 0.8767, 0.8017], ["O", 0.8892, 0.1009, 0.5557], ["O", 0.2354, 0.277, 0.6365], ["O", 0.413, 0.4581, 0.6491], ["O", 0.1639, 0.6757, 0.7887], ["Zr", 0.8378, 0.9369, 0.8602], ["O", 0.5733, 0.7709, 0.9556], ["O", 0.9866, 0.2832, 0.8587], ["O", 0.0363, 0.5225, 0.4987], ["O", 0.9981, 0.5062, 0.5893], ["Zr", 0.3334, 0.3064, 0.8445], ["Mg", 0.5441, 0.1108, 0.8526], ["Mg", 0.2229, 0.2285, 0.945], ["O", 0.6643, 0.1738, 0.8127], ["Mg", 0.4925, 0.0465, 0.6106], ["O", 0.4883, 0.9279, 0.6631], ["O", 0.7707, 0.5391, 0.5695], ["O", 0.9181, 0.5609, 0.8227], ["Mg", 0.0482, 0.1156, 0.5307], ["O", 0.8822, 0.3197, 0.7826], ["O", 0.3834, 0.1551, 0.5748], ["O", 0.6914, 0.388, 0.8347]]}, "definitions": "The barrier for holes is the channel's valence edge less the insulator's, and that for electrons is the insulator's conduction edge less the channel's. By our own rule, the glass's valence edge passes over one filled level for every 20 anions, which in oxides usually puts it 0.2 to 0.7 eV under the highest, and with nitrogen can put it further. Its conduction edge passes over up to as many empty levels that are spread over fewer than ten atoms.", "notes_on_the_results": {"caveats": ["The channel has next to no gap in this calculation, and any that the real one has would lower the barrier for electrons."]}, "run_times": ["r²SCAN and HSE06 on the channel's crystal in our DFT code (8 atoms): 55 s on 16 vCPUs (Intel Xeon).", "melt, quench and vibrations of the glass with PET-MAD, 6 runs (113 atoms): 1,947 to 2,046 s each on 4 vCPUs (AMD EPYC).", "r²SCAN relaxation of the glass in our DFT code, 6 runs (113 atoms): 136 to 338 s each on 16 vCPUs (AMD EPYC, Intel Xeon).", "levels of the glass in our DFT code, once with HSE06 and twice with dielectric-dependent PBE0, 6 runs (113 atoms): 216 to 600 s each on 16 vCPUs (AMD EPYC, Intel Xeon).", "melt and quench of the insulator on the channel with PET-MAD, 10 runs (248 atoms): 419 to 1,731 s each on 16 vCPUs (AMD EPYC, Intel Xeon).", "r²SCAN relaxation of the stack in our DFT code, 10 runs (248 atoms): 406 to 639 s each on 16 vCPUs (Intel Xeon)."]}